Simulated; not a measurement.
{"subject": "Segregation of Ta in place of Al to the Σ5 (310)[001] symmetric tilt boundary of RuAl (CsCl type)", "series": ["Guests in place of Al at the Σ5 (310)[001] symmetric tilt boundary of RuAl (CsCl type), in which the guest changes", "Ta in place of Al at the grain boundaries of RuAl (CsCl type), in which the boundary changes"], "method": "Plane-wave PAW r²SCAN in our DFT code, at a cutoff of 450 eV, with no spin–orbit coupling, zero-point energy or entropy. The periodic cell has 156 sites and one guest for every 0.84 nm² of the boundary, 8.9 Å from its images. Its size is fixed, and its second boundary, whose atoms are held, is 12.5 Å away. The learned potential PET-MAD proposed forms at the boundary from 46 starts. r²SCAN relaxed 6 of those forms, mostly the likeliest to be lowest. The perfect crystal, in a cell of 128 sites, was searched likewise. Throughout, the perfect crystal included, the guest replaces one Al atom. It may prefer another sort of site, which isn't compared here. A guest beside a vacancy wasn't tried, and a large one may lie lower there. Relaxations ran to 0.015 eV/Å, looser than the program's default, on 4 k-points with a Gaussian smearing of 0.25 eV. Each energy is a single point on 26 k-points, at a smearing of 0.15 eV, with a search for lower electronic states, extrapolated to no smearing. In those the program solves a few k-points and interpolates to the rest, which isn't its default, and the search's trials take a coarser mesh. The other cells' meshes are about as dense. The other methods are such single points on r²SCAN's lowest structures, scaled to their own volume of RuAl: PBEsol (360 eV, lengths × 0.9975) and RPBE (360 eV, lengths × 1.0131). Neighbours are an element's atoms up to 1.25 times as far as its nearest. A Bader charge is left out where the program warned that the basins are ill-defined. A segregation energy is a form's energy less that of the guest's lowest form in the perfect crystal, so a negative one means that the boundary binds it. Whether the guest would dissolve or precipitate isn't tested.", "known_errors": "In our tests on 6 cases in conducting compounds, twice the area moved the lowest segregation energy by 0.03 eV on average (3% of the mean size, and at most 0.05 eV), and the change in the work of separation by 0.02 eV on average (2% of the mean size, and at most 0.03 eV). Harder searches on other potentials found a form over 0.05 eV lower, in the bulk or at the boundary, in 1 of 20 random cases, and on the faces in 1 of 20. The wider cells were of NiAl, RuAl and TiN, the searches were in those, ZrN and TaN, and neither had a silicide or an antisite.", "lab_check": "Too few measurements could be compared to pass or fail our segregation energies in conducting compounds. Against the only one, a loosely measured free energy in NiAl, r²SCAN bound the guest too strongly, by 438% of the measured size.", "clean_boundary": {"method": "r²SCAN", "crystal": "CsCl type", "sigma": 5, "disorientation_deg": 36.87, "energy_J_m2": 1.424, "excess_volume_A": 0.25, "work_of_separation_J_m2": 3.66, "roomiest_hole_radius_A": 2.05, "roomiest_hole_radius_in_the_bulk_A": 1.67, "repeat_in_coincidence_cells": 1, "found_by": "A search of 759 trials on interatomic potentials, ranked by the learned PET-MAD, varied the grains' slide, the boundary's number of atoms and its repeat, at the crystal's composition. r²SCAN relaxed the lowest candidates, and this is the lowest of those that ended soundly, or the simplest that ties with it."}, "in_the_perfect_crystal": [{"form": "in place of Al", "r²SCAN": {"site_without_the_guest": {"neighbours": "8 Ru at a mean 2.58 Å and 6 Al at a mean 2.98 Å", "Voronoi_volume_A3": 13.3}, "guest_to_neighbours_A": {"Ru": [2.62, 2.62, 2.62, 2.62, 2.62, 2.62, 2.62, 2.62], "Al": [2.99, 2.99, 3.0, 3.0, 3.0, 3.0]}, "guest_Voronoi_volume_A3": 13.8, "largest_move_of_the_host_A": 0.04, "guest_Bader_charge_e": 1.43}}], "at_the_boundary": [{"form": "in place of Al, 3.2 Å from the plane", "such_places_per_nm2": 3.55, "r²SCAN": {"site_without_the_guest": {"neighbours": "8 Ru at a mean 2.61 Å and 6 Al at a mean 2.95 Å", "Voronoi_volume_A3": 13.4}, "guest_to_neighbours_A": {"Ru": [2.58, 2.58, 2.6, 2.6, 2.61, 2.61, 2.78, 2.78], "Al": [2.84, 2.96, 2.99, 2.99, 2.99, 3.06]}, "guest_Voronoi_volume_A3": 13.9, "largest_move_of_the_host_A": 0.05, "guest_Bader_charge_e": 1.42, "segregation_energy_eV": 0.32}}, {"form": "in place of Al, 2.6 Å from the plane", "such_places_per_nm2": 3.55, "r²SCAN": {"site_without_the_guest": {"neighbours": "8 Ru at a mean 2.59 Å and 5 Al at a mean 2.97 Å", "Voronoi_volume_A3": 13.4}, "guest_to_neighbours_A": {"Ru": [2.59, 2.59, 2.59, 2.59, 2.6, 2.6, 2.75, 2.75, 3.22], "Al": [2.86, 2.99, 2.99, 3.01, 3.06]}, "guest_Voronoi_volume_A3": 14.0, "largest_move_of_the_host_A": 0.08, "guest_Bader_charge_e": 1.43, "segregation_energy_eV": 0.45}}, {"form": "in place of Al, 0.6 Å from the plane (the roomiest site)", "such_places_per_nm2": 3.55, "r²SCAN": {"site_without_the_guest": {"neighbours": "4 Ru at a mean 2.52 Å and 6 Al at a mean 2.82 Å", "Voronoi_volume_A3": 15.2}, "guest_to_neighbours_A": {"Ru": [2.51, 2.51, 2.61, 2.61], "Al": [2.66, 2.75, 2.83, 2.96, 3.02, 3.02]}, "guest_Voronoi_volume_A3": 15.7, "largest_move_of_the_host_A": 0.08, "guest_Bader_charge_e": 1.08, "segregation_energy_eV": 0.74}}, {"form": "in place of Al, 2.5 Å from the plane", "such_places_per_nm2": 3.55, "r²SCAN": {"site_without_the_guest": {"neighbours": "7 Ru at a mean 2.53 Å and 5 Al at a mean 2.97 Å", "Voronoi_volume_A3": 13.3}, "guest_to_neighbours_A": {"Ru": [2.5, 2.57, 2.57, 2.58, 2.58, 2.66, 2.67], "Al": [2.91, 2.93, 3.01, 3.01, 3.14, 3.58]}, "guest_Voronoi_volume_A3": 14.4, "largest_move_of_the_host_A": 0.18, "guest_Bader_charge_e": 1.31, "segregation_energy_eV": 0.88}}, {"form": "in place of Al, 0.9 Å from the plane", "such_places_per_nm2": 3.55, "r²SCAN": {"site_without_the_guest": {"neighbours": "7 Ru at a mean 2.54 Å and 5 Al at a mean 2.97 Å", "Voronoi_volume_A3": 13.5}, "guest_to_neighbours_A": {"Ru": [2.57, 2.58, 2.6, 2.6, 2.6, 2.6, 2.7], "Al": [2.81, 2.95, 2.95, 2.96, 3.22]}, "guest_Voronoi_volume_A3": 14.6, "largest_move_of_the_host_A": 0.14, "segregation_energy_eV": 1.06}}, {"form": "in place of Al, 1.5 Å from the plane (the tightest site)", "such_places_per_nm2": 3.55, "r²SCAN": {"site_without_the_guest": {"neighbours": "7 Ru at a mean 2.50 Å and 5 Al at a mean 2.96 Å", "Voronoi_volume_A3": 13.0}, "guest_to_neighbours_A": {"Ru": [2.45, 2.53, 2.53, 2.55, 2.56, 2.66, 2.66], "Al": [2.89, 2.93, 2.99, 2.99, 3.11]}, "guest_Voronoi_volume_A3": 14.0, "largest_move_of_the_host_A": 0.14, "guest_Bader_charge_e": 1.28, "segregation_energy_eV": 1.2}}], "lowest_form": {"segregation_energy_eV": {"r²SCAN": 0.32, "PBEsol": 0.29, "RPBE": 0.28}, "agreement": "The methods agree on the sign. In r²SCAN, PBEsol and RPBE the guest prefers the bulk. They span 0.04 eV, or 12% of the largest.", "second_code": "On the same structures and the relaxations' k-points, VASP's r²SCAN differs from our DFT code's by -0.001 eV, or 0.3% of the value."}, "cohesion": {"method": "The cell is parted at the weakest cut that was found for the clean boundary (others may be as weak) by 13 Å of vacuum, with a dipole correction, and relaxed. The change in the work of separation is the guest's energy on the faces less that in its lowest form at the boundary (Rice and Wang's measure), so a positive one strengthens it and a negative one embrittles it. This is ideal brittle parting, with no plasticity, and it matters only as far as the guest gathers there. r²SCAN relaxed 3 of the potential's forms on the faces.", "lab_check": "Too few measurements could be compared to pass or fail our changes to cohesion in conducting compounds. r²SCAN had the right sign for 0 of 2 guests that mechanical tests find to strengthen NiAl's boundaries, or for 2 of 2 with the guest left where the cut finds it. No other compound was checked.", "doubts": ["Some of these results are doubtful; see the notes after them."], "with_the_guest_in_its_lowest_form_on_or_just_under_either_face": {"form": "in place of Al, 2.7 Å beneath the outermost plane of a face that ends in Al", "r²SCAN": {"site_without_the_guest": {"neighbours": "8 Ru at a mean 2.59 Å and 6 Al at a mean 2.94 Å", "Voronoi_volume_A3": 13.2}, "guest_to_neighbours_A": {"Ru": [2.59, 2.59, 2.61, 2.61, 2.63, 2.63, 2.68, 2.68], "Al": [2.87, 2.91, 2.98, 2.99, 2.99, 3.05]}, "guest_Voronoi_volume_A3": 13.7, "largest_move_of_the_host_A": 0.08, "guest_Bader_charge_e": 1.45, "change_in_work_function_eV": 0.0, "segregation_energy_eV": 0.19}, "change_in_work_of_separation_eV_per_guest": {"r²SCAN": -0.13, "PBEsol": -0.12, "RPBE": -0.11}, "at_this_coverage": {"r²SCAN": {"J_m2": -0.02, "percent_of_the_clean_work": -0.7}}, "agreement": "The methods agree on the sign. In r²SCAN, PBEsol and RPBE it lowers the work of separation of the boundary. They span 0.02 eV, or 15% of the largest."}, "with_the_guest_left_where_that_cut_finds_it": "the same form", "notes_on_the_results": {"doubts": ["In r²SCAN, PBEsol and RPBE, on the faces, the cell without the guest is magnetic, and the guest can change its moments."]}}, "structure": {"about": "The lowest form at the boundary, relaxed in r²SCAN, in Å, from the guest outwards. The boundary is normal to z.", "cell": [[8.949, 0.0, 0.0], [0.0, 9.433, 0.0], [0.0, 0.0, 25.033]], "atoms": "Ta 0.00 0.00 0.00; Ru 1.51 -1.85 -1.00; Ru -1.51 -1.85 -0.99; Ru 1.52 1.01 -1.86; Ru -1.52 1.01 -1.86; Ru -1.51 1.88 0.99; Ru 1.51 1.88 0.99; Ru -1.49 -1.01 2.11; Ru 1.49 -1.02 2.11; Al 0.00 -2.73 0.80; Al 0.00 1.05 2.77; Al 0.00 -0.84 -2.87; Al 2.99 -0.02 0.07; Al -2.99 -0.02 0.07; Al 0.00 2.92 -0.92; Al 0.00 3.64 1.79; Al 3.00 -2.69 0.79; Al -3.00 -2.69 0.80; Al 0.00 1.93 -3.70; Al -2.99 1.02 2.75; Al 2.99 1.02 2.75; Al 0.00 -3.76 -1.85; Al 2.99 -0.84 -2.87; Al -3.00 -0.84 -2.87; Al -2.99 2.91 -0.92; Al 2.99 2.91 -0.92; Al 0.00 -1.28 4.16; Ru 0.00 -3.72 3.01; Ru 1.49 -2.76 -3.74; Ru -1.49 -2.76 -3.74; Ru 1.50 -4.65 0.12; Ru -1.50 -4.65 0.12; Ru 4.47 -1.81 -0.98; Ru 4.47 0.99 -1.82; Ru -4.47 1.86 0.97; Ru 1.49 0.09 -4.74; Ru -1.49 0.09 -4.74; Ru 1.49 3.83 -2.80; Ru -1.50 3.83 -2.80; Al -3.01 3.63 1.80; Al 3.01 3.63 1.80; Ru 4.47 -1.02 2.13; Al 3.01 1.93 -3.72; Al -3.01 1.93 -3.72; Al 3.00 -3.76 -1.85; Al -3.00 -3.76 -1.85; Al 2.98 -1.28 4.17; Al -2.98 -1.28 4.17; Ru -1.49 3.56 3.91; Ru 1.49 3.56 3.91; Al 0.00 1.83 5.27; Ru 2.98 -3.72 3.00; Ru -2.99 -3.72 3.00; Al 0.00 -1.82 -5.61; Ru 1.49 -0.15 5.85; Ru -1.49 -0.15 5.85; Ru 1.49 -3.11 5.00; Ru -1.49 -3.11 5.01; Al 2.98 1.83 5.26; Al -2.98 1.83 5.26; Ru 1.49 2.91 -5.55; Ru -1.49 2.91 -5.55; Ru -4.47 -4.65 0.11; Ru 4.47 -2.76 -3.75; Ru 4.47 3.83 -2.80; Ru 4.47 0.08 -4.75; Al 0.00 -4.60 -4.69; Al 2.98 -1.82 -5.61; Al -2.98 -1.82 -5.61; Al 0.00 1.12 -6.60; Ru -4.47 3.57 3.93; Al 0.00 -1.99 6.93; Al 2.98 -4.60 -4.69; Al -2.98 -4.60 -4.69; Al 2.98 1.12 -6.60; Al -2.98 1.12 -6.60; Ru 4.47 -0.15 5.85; Ru 4.47 -3.11 5.01; Al 0.00 4.49 5.93; Ru -1.49 2.71 6.99; Ru 1.49 2.71 6.99; Ru 4.47 2.91 -5.56; Ru 1.49 -0.70 -7.54; Ru -1.49 -0.70 -7.54; Ru 1.49 -3.67 -6.69; Ru -1.49 -3.67 -6.69; Al 2.98 -1.99 6.93; Al -2.98 -1.99 6.93; Al 0.00 0.78 7.84; Al 2.98 4.49 5.94; Al -2.98 4.49 5.94; Al 0.00 3.79 -7.27; Al 2.98 0.78 7.84; Al -2.98 0.78 7.84; Al 2.98 3.79 -7.27; Al -2.99 3.79 -7.27; Ru 4.47 2.71 6.99; Al 0.00 -2.53 -8.37; Ru 4.47 -0.70 -7.54; Ru 1.49 -3.91 7.79; Ru -1.49 -3.91 7.79; Ru 4.47 -3.67 -6.69; Ru 1.49 -1.06 8.79; Ru -1.49 -1.06 8.79; Ru 1.49 2.06 -8.62; Ru -1.49 2.06 -8.62; Al 2.98 -2.53 -8.37; Al -2.99 -2.53 -8.37; Ru 0.00 -0.09 -9.53; Al 0.00 3.69 8.85; Ru 4.47 -3.91 7.79; Ru 4.47 -1.06 8.79; Ru 4.47 2.06 -8.62; Ru 2.98 -0.09 -9.53; Ru -2.99 -0.09 -9.53; Ru 1.49 1.77 9.73; Ru -1.49 1.77 9.73; Al 2.98 3.69 8.85; Al -2.98 3.69 8.85; Al 0.00 -2.99 9.67; Al 2.98 -2.98 9.67; Al -2.98 -2.98 9.67; Al 0.00 -0.08 10.69; Al 0.00 4.60 -9.79; Ru 4.47 1.77 9.73; Ru 1.49 -2.80 -10.39; Ru -1.49 -2.80 -10.39; Al 0.00 2.01 -10.74; Al 2.98 -0.08 10.69; Al -2.98 -0.08 10.69; Al 2.98 4.60 -9.79; Al -2.99 4.60 -9.79; Al 2.98 2.01 -10.74; Al -2.99 2.01 -10.74; Ru 4.47 -2.80 -10.39; Ru 1.49 4.62 10.71; Ru -1.49 4.62 10.71; Al 0.00 -1.14 -11.73; Ru 1.49 -2.02 11.54; Ru -1.49 -2.02 11.54; Al 0.00 2.69 11.59; Al 2.98 -1.14 -11.73; Al -2.98 -1.14 -11.73; Ru 1.49 3.76 -11.56; Ru -1.49 3.76 -11.56; Al 2.98 2.69 11.59; Al -2.98 2.69 11.59; Ru 4.47 4.62 10.71; Ru 1.49 0.82 -12.39; Ru -1.49 0.82 -12.39; Ru 4.47 -2.02 11.54; Ru 4.47 3.76 -11.56; Al 0.00 -3.80 -12.44; Ru 4.47 0.82 -12.39; Al 2.98 -3.80 -12.44; Al -2.98 -3.80 -12.44"}, "run_times": ["relaxations with the learned potential PET-MAD, which propose the guest's sites, 3 runs (128 to 156 atoms): 51 to 329 s each on 16 vCPUs (AMD EPYC).", "r²SCAN relaxation in our DFT code, 10 runs (128 to 156 atoms): 93 to 364 s each on 8 vCPUs (AMD EPYC, Intel Xeon).", "r²SCAN single point, with a search for lower electronic states, in our DFT code (128 atoms): 162 s on 16 vCPUs (AMD EPYC).", "r²SCAN single point, with a search for lower electronic states, in our DFT code, 2 runs (128 to 156 atoms): 42 to 49 s each on one H100.", "PBEsol stresses of the perfect crystal, for its lattice, in our DFT code (2 atoms): 5 s on 16 vCPUs (AMD EPYC).", "PBEsol single point, with a search for lower electronic states, in our DFT code, 2 runs (128 to 156 atoms): 20 to 118 s each on one H100.", "PBEsol single point, with a search for lower electronic states, in our DFT code, 3 runs (128 to 156 atoms): 17 to 104 s each on one H200.", "RPBE stresses of the perfect crystal, for its lattice, in our DFT code (2 atoms): 5 s on 16 vCPUs (AMD EPYC).", "RPBE single point, with a search for lower electronic states, in our DFT code, 2 runs (128 to 156 atoms): 25 to 67 s each on one H200.", "RPBE single point, with a search for lower electronic states, in our DFT code, 3 runs (128 to 156 atoms): 20 to 77 s each on one H100.", "r²SCAN single point, with a search for lower electronic states, in our DFT code, 9 runs (156 atoms): 42 to 248 s each on one H200.", "PBEsol single point, with a search for lower electronic states, in our DFT code (156 atoms): 299 s on 16 vCPUs (AMD EPYC).", "RPBE single point, with a search for lower electronic states, in our DFT code (156 atoms): 357 s on 16 vCPUs (AMD EPYC).", "r²SCAN relaxation in our DFT code, in which at least one calculation stopped for want of memory: 240 s on 8 vCPUs (AMD EPYC).", "r²SCAN relaxation in our DFT code (156 atoms): 448 s on 16 vCPUs (AMD EPYC).", "r²SCAN relaxation in our DFT code, 5 runs (156 atoms): 28 to 31 s each on one H200.", "r²SCAN single point, with a search for lower electronic states, in our DFT code (156 atoms): 3,758 s on 32 vCPUs (AMD EPYC).", "r²SCAN relaxation in our DFT code (156 atoms): 28 s on one H100."]}